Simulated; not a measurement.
{"formula": "AlGeP", "space_group": "P3m1", "property": "Raman spectrum", "method": {"name": "harmonic modes at Γ, from force constants, Born charges and Raman tensors by perturbation theory in r²SCAN, with Placzek's formula for a powder's areas at 532 nm and 300 K, off resonance", "program": "The DFT code, with our own scripts for the modes, their symmetries and their areas", "known_error": "In our tests on 40 insulators, half of 110 measured Raman lines were met within 1.4%, and nine in ten within 7%; the line of largest area was the one that is measured strongest in 8 of 10 crystals (whose spectra we took from memory), and no efficiency was set against a measured one."}, "notes": ["Strongest means of largest area. Widths aren't calculated, and a narrow line may stand taller.", "Only a few kinds of bond are examined in naming a mode's motion, so it may also stretch others.", "Stability away from Γ wasn't calculated."], "caution": "Some of these results are doubtful; see the notes after them.", "values": {"lines_allowed_by_symmetry": 10, "strongest_line_cm-1": 299, "strongest_line_percent_of_area": 61, "strongest_line_efficiency_1e-9_per_cm_per_sr": 3200, "total_efficiency_1e-9_per_cm_per_sr": 5300, "lines": [{"frequency_cm-1": 76, "symmetry": "E", "area_percent_of_strongest": 7, "kinetic_energy_and_motion": "Ge 44%, P 29%, Al 27%"}, {"frequency_cm-1": 101, "symmetry": "E", "area_percent_of_strongest": 5, "kinetic_energy_and_motion": "P 52%, Al 48%"}, {"frequency_cm-1": 217, "symmetry": "A1", "area_percent_of_strongest": 2, "kinetic_energy_and_motion": "Ge 39%, P 35%, Al 26%"}, {"frequency_cm-1": 232, "symmetry": "A1", "area_percent_of_strongest": 22, "kinetic_energy_and_motion": "Ge 69%, P 17%"}, {"frequency_cm-1": 299, "symmetry": "E", "area_percent_of_strongest": 100, "kinetic_energy_and_motion": "Ge 100%"}, {"frequency_cm-1": 344, "symmetry": "A1", "area_percent_of_strongest": 12, "kinetic_energy_and_motion": "P 41%, Ge 30%, Al 29%; stretches Ge–P"}, {"frequency_cm-1": 400, "symmetry": "A1", "area_percent_of_strongest": "<1", "kinetic_energy_and_motion": "Al 54%, P 40%"}, {"frequency_cm-1": 410, "symmetry": "E", "area_percent_of_strongest": 3, "kinetic_energy_and_motion": "Al 52%, P 48%; stretches Al–P"}, {"frequency_cm-1": 429, "symmetry": "E", "area_percent_of_strongest": 5, "kinetic_energy_and_motion": "Al 52%, P 47%; stretches Al–P"}, {"frequency_cm-1": 440, "symmetry": "A1", "area_percent_of_strongest": 8, "kinetic_energy_and_motion": "Al 57%, P 43%; stretches Al–P"}], "optical_modes_by_where_symmetry_allows_them": {"Raman and infrared": "5A1 + 5E"}, "mean_electronic_permittivity": 9.8}, "structure": {"cell": {"a": 3.92, "c": 9.641}, "sites": [["Al", "1a", 0, 0, 0], ["Al", "1b", "1/3", "2/3", 0.3268], ["Ge", "1a", 0, 0, 0.7411], ["Ge", "1c", "2/3", "1/3", 0.6521], ["P", "1b", "1/3", "2/3", 0.0816], ["P", "1c", "2/3", "1/3", 0.4067]], "relaxed_in": "r²SCAN", "starting_structure": "a calculated one from the Alexandria database"}, "ground_state": {"method": "r²SCAN", "program": "dft", "energy_above_hull_meV_per_atom": 63, "magnetic_order": "none"}, "notes_on_the_results": {"notes": ["For the three strongest lines, the sites with at least 15% of the kinetic energy are: Ge2 (50%) and Ge1 (50%) in the E line at 299 cm⁻¹; Ge1 (51%), Ge2 (18%) and P2 (16%) in the A1 line at 232 cm⁻¹; P2 (37%), Al1 (24%) and Ge2 (19%) in the A1 line at 344 cm⁻¹. An element's sites are numbered in the structure's order.", "With a least direct gap of only 1.43 eV in r²SCAN, the Raman strengths are rough, and in our test a gap of 1.2 eV gave ZnO the wrong strongest line. They grow fast as a gap narrows, so any error in the gap shows in them, and a laser of 2.33 eV that is near the real gap, or above it, gives other strengths, by resonance.", "Polar modes are given at their transverse frequencies, with only the Raman area that is scattered within about 15 cm⁻¹ of those. Their longitudinal and oblique waves scatter at other frequencies, up to 473 cm⁻¹, and are left out of the lines, the total and the shares.", "The remaining notes are on the crystal's structure and ground state.", "At its size, the gap in r²SCAN is typically 20 to 40% too narrow, by our tests, and can be under half the real one."]}, "run_times": {"this_property": ["r²SCAN DFPT Γ-point phonons, permittivity and Born charges with their ground state (6 atoms, 243 k-points, 1,125-point k-mesh for the density and further k-points of its own for the field's response): 39 s on 16 vCPUs (AMD EPYC).", "r²SCAN DFPT Raman tensors and χ⁽²⁾ with their ground state (6 atoms, 108 k-points, 2,023-point k-mesh for the density and further k-points of its own for the field's response): 5.7 min on 16 vCPUs (Intel Xeon).", "Together these used 1.7 vCPU-hours."]}}